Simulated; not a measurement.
{"formula": "Gd3Cu2CmO8", "space_group": "P4mm", "property": "magnetic ground state among collinear orders", "method": {"name": "r²SCAN", "program": "dft", "known_error": "On compounds of Ce, Yb and the actinides in our tests, it told rightly whether a magnet has a net moment or is an antiferromagnet in 29 of 41, and gave moments to 30 of 43 that have no magnetic order."}, "notes": ["The moments are spins alone, and a site's is that within a sphere whose radius is about 0.4 of its atom's shortest bond.", "A label such as Gd1 counts that element's sites, in the structure's order.", "The values with spin–orbit coupling rest on a further run, with no atom moved and the spins started along c. All the others leave it out.", "Nearly all the compounds of Cm from which the hull is built are copies of like elements' compounds, so a missing competing phase is likelier than usual.", "r²SCAN binds monovalent Cu in oxides too weakly against divalent Cu and the metal, by about 0.1 eV for each Cu atom in our test against measurement. So it makes Cu₂O unstable against CuO and Cu, though the real one is stable.", "The fillings of the 5f orbitals in these states weren't compared, so some of the difference between them may not be a coupling of the spins.", "Without a U, r²SCAN can turn an insulating oxide or halide with moments into a metal.", "r²SCAN can give a metal moments that are too large, or that the real one lacks, and can choose the wrong order."], "caution": "Some of these results are doubtful; see the notes after them.", "structure": {"cell": {"a": 3.89, "c": 11.928}, "sites": [["Gd", "1a", 0, 0, 0], ["Gd", "1a", 0, 0, 0.2973], ["Gd", "1b", 0.5, 0.5, 0.4955], ["Cu", "1a", 0, 0, 0.6442], ["Cu", "1b", 0.5, 0.5, 0.1478], ["Cm", "1b", 0.5, 0.5, 0.7963], ["O", "2c", 0.5, 0, 0.1474], ["O", "2c", 0.5, 0, 0.3961], ["O", "2c", 0.5, 0, 0.6438], ["O", "2c", 0.5, 0, 0.8997]], "relaxed_in": "r²SCAN", "starting_structure": "a guess, made by putting other elements into another crystal's structure, with its cell estimated from like compounds, by learned potentials and a fit to DFT's volumes"}, "values": {"magnetic_order": "antiferromagnetic", "kind_of_order_is_decided_in_this_method": true, "net_moment_μB_per_formula_unit": 0.0, "site_moments_μB": {"Gd1": [6.85, -6.85], "Gd2": [6.85, -6.85], "Gd3": [6.85, -6.85], "Cu1": [0.46, -0.46], "Cu2": [0.47, -0.47], "Cm": [6.3, -6.3]}, "with_spin_orbit": {"sizes_of_spin_moments_μB": {"Gd": 6.82, "Cu": 0.45, "Cm": 6.09}}, "without_it_on_the_same_k_points": {"sizes_of_spin_moments_μB": {"Gd": 6.85, "Cu": 0.46, "Cm": 6.3}}, "list_of_orders": [{"order": "the ground state's order (spins opposed in half of the Cm–Cu1 pairs at 3.29 Å, all of the Cu1–Cu1 pairs at 3.89 Å, all of the Cu2–Cu2 pairs at 3.89 Å, all of the Gd1–Gd2 pairs at 3.53 Å, all of the Cu1–Gd2 pairs at 4.14 Å and all of the Cu2–Gd3 pairs at 4.14 Å)", "energy_meV_per_magnetic_atom": -24}, {"order": "spins opposed in half of the Cm–Cu1 pairs at 3.29 Å, all of the Cu1–Cu1 pairs at 3.89 Å, all of the Cu2–Cu2 pairs at 3.89 Å, all of the Gd1–Gd2 pairs at 3.53 Å, none of the Cu1–Gd2 pairs at 4.14 Å and all of the Cu2–Gd3 pairs at 4.14 Å", "energy_meV_per_magnetic_atom": -24}, {"order": "spins opposed in half of the Cm–Cu1 pairs at 3.29 Å, all of the Cu1–Cu1 pairs at 3.89 Å, all of the Cu2–Cu2 pairs at 3.89 Å, all of the Gd1–Gd2 pairs at 3.53 Å, all of the Cu1–Gd2 pairs at 4.14 Å and none of the Cu2–Gd3 pairs at 4.14 Å", "energy_meV_per_magnetic_atom": -24}, {"order": "Cm opposed to Gd (0.1 μB on Cu)", "energy_meV_per_magnetic_atom": -4.8}, {"order": "parallel spins (0.1 μB on Cu)", "energy_meV_per_magnetic_atom": 0}]}, "ground_state": {"method": "r²SCAN", "program": "dft", "energy_above_hull_meV_per_atom": 3}, "notes_on_the_results": {"notes": ["By their coarse meshes of k-points, the list's energies can be several meV off.", "Cm spins are opposed in all of the Cm–Cm pairs at 3.89 Å and in none at 5.50 Å. Gd spins are opposed in all of the Gd1–Gd2 pairs at 3.55 Å and in half of the Gd2–Gd3 pairs at 3.63 Å. The pairs of Cu and Cm spins that O bridges at over 140° are Cu–O–Cu at 3.89 Å (180°), all opposed.", "This is the lowest state found from 44 collinear starts. The list's distances and energies, per Gd or Cm atom, are from rougher runs with fewer k-points, on the structure relaxed from parallel spins. With the two compared states relaxed and with the full k-points, this state lies 24 meV per Gd or Cm atom below parallel spins. The list leaves out further states, from −24 up.", "The ground state's Fermi level lies about 2.1 eV below a gap of about 0.5 eV, with 4 holes between them for every 28 atoms.", "Spin–orbit coupling takes the ground state's density of states at the Fermi level from 0.12 to 0.26 per eV per atom."]}}